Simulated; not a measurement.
{"formula": "CsPdAlF6", "space_group": "Pnma", "property": "Bader charges", "method": {"name": "r²SCAN, with Bader's analysis of the density", "program": "our DFT code", "known_error": "In our tests on over 100 crystals, our DFT code's and VASP's mean charges of an element differed by 0.01 e in the median, and by about 0.3 e at most, in perchlorates, where our DFT code's match a calculation with all the electrons."}, "notes": ["Sites are numbered by element in the order of the structure's list, and are given only where an element's atoms differ by 0.05 e or more.", "A Bader charge is not an oxidation state: in a salt it's usually smaller, and in an alloy it also counts how the atoms share the space.", "Our own script averages the atoms' charges, and gives any maximum of the density on a bond between two like atoms of a non-metal or metalloid to those atoms.", "The remaining notes are on the crystal's structure and ground state.", "r²SCAN can choose the wrong magnetic order, or give one to a crystal that really has none."], "caution": "The crystal's structure or ground state is in some doubt; see the notes after the results.", "structure": {"cell": {"a": 7.562, "b": 7.18, "c": 10.208}, "sites": [["Cs", "4c", 0.0009, 0.25, 0.3578], ["Pd", "4c", 0.2491, 0.25, 0.7496], ["Al", "4a", 0, 0, 0], ["F", "4c", 0.0008, 0.25, 0.0222], ["F", "4c", 0.4989, 0.25, 0.8482], ["F", "8d", 0.1676, 0.0172, 0.8754], ["F", "8d", 0.1696, 0.518, 0.1231]], "relaxed_in": "r²SCAN", "starting_structure": "a calculated one from the Materials Project"}, "values": {"mean_charges_e": {"Cs": 0.95, "Pd": 1.34, "Al": 2.64, "F": -0.82}, "charges_of_unlike_sites_e": {"F1": -0.9, "F2": -0.72, "F3": -0.83, "F4": -0.83}, "mean_basin_volumes_Å3": {"Cs": 36.3, "Pd": 14.8, "Al": 3.0, "F": 14.1}}, "ground_state": {"method": "r²SCAN", "program": "our DFT code", "energy_above_hull_meV_per_atom": 0, "magnetic_order": "antiferromagnetic"}, "notes_on_the_results": {"notes": ["The remaining notes are on the crystal's structure and ground state.", "The crystal's structure is within 0.1 Å of space group Imma.", "Without a U, the gap in r²SCAN of a compound with moments on an open d shell can be several times too narrow."]}, "run_times": {"this_property": ["Our DFT code, r²SCAN single point with Bader charges (36 atoms, 72 k-points, spin-polarised): 63 s on 16 vCPUs (AMD EPYC)."]}}